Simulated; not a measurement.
{"step": "RuCl(CO)2* → RuCl(CO)* + CO*", "face": "Ru(0001)", "about": "Part of a network of reactions for the thermal atomic layer deposition of Ru on itself. The slab was cut from the crystal at rev-vdW-DF2's lattice (a = 2.711, c = 4.276 Å), and is 6.4 Å thick, with its lowest 50% of atoms held. In rev-vdW-DF2's tests of this slab with Cl, CO and an adatom, a finer k-mesh than the energies' moved an energy of adsorption by up to 0.01 eV (0.5%), a wider cell (where the site was the same) by 0.01 eV (0.6%), and more held layers by 0.07 eV (3.3%), where the percentages are of those energies' mean size.", "method": "Plane-wave PAW DFT in our DFT code. rev-vdW-DF2 made the structures and vibrations, from starts that learned potentials proposed, and r²SCAN+rVV10, optB88-vdW and RPBE are single points on those structures. optB88-vdW is close kin to rev-vdW-DF2, so their agreement shows little, and RPBE has no dispersion, so it binds large fragments too weakly. A star marks what is adsorbed. Each fragment is alone in its cell on a clean face, where a film that grows is crowded and rough. Energies are electronic, with no zero-point energy unless they say so. The slab is Ru64, with its lowest 32 atoms held, in a cell of 1.02 nm² by 25 Å, with a dipole correction. Its k-mesh is 2×2 shifted for structures and 3×3 shifted for energies, which are extrapolated from a Gaussian smearing of 0.2 eV. Each energy had a search for lower electronic states. rev-vdW-DF2's also tested for a magnet, and the other methods have spin only where it found one. Wavenumbers are with the slab held still, so by the reduced mass the stretch of a bond to one of its atoms is too low, by up to about half where that atom is much the lighter. Reactants and products are each at their lowest found, and apart, from runs that aren't among those timed here. Atoms count as bonded within 1.22 times the sum of their covalent radii plus 0.1 Å, and hollows of different stacking aren't told apart.", "search": "The learned potential PET-MAD began 18 scans and 40 guesses with the bonds half made, and refined the lowest, which it also tried at 24 other places. Another learned potential climbed from 32 copies of the lowest tops. DFT tried 3 of the lowest paths, and a lower one may exist. Moves between sites and conformers are taken to be faster than the step. One calculator jumped between all these structures, which is the likely cause of any warning on its trajectory's energy.", "known_errors": ["Against 15 barriers of small molecules on Ru, Rh, Ir and NiAl, derived from measurements (three are those of functionals that match molecular beams, one of them RPBE), the mean absolute error was 0.41 eV (46% of the mean size) in rev-vdW-DF2, 0.50 (55%) in r²SCAN+rVV10, 0.35 (39%) in optB88-vdW and 0.16 (18%) in RPBE. On average rev-vdW-DF2 put the 7 from the gas 0.56 eV (77%) too low, the 5 splittings on the surface 0.29 eV (31%) too low and the 3 recombinations 0.28 eV (22%) too high. In rev-vdW-DF2, 29 differences between them of over 0.2 eV (0.87 on average) were 58% off, and 86% had the right sign. So rev-vdW-DF2 missed our pass mark (0.2 eV and 25%, with differences under 50% off and 85% right in sign). RPBE met it. Trends between faces are barely tested. No measured case had a halogen, a precursor or a large ligand, or was on Mo or a silicide.", "In all 26 whole reactions that were checked against tabulated enthalpies (of metal halides, carbonyls and RuO₄), all four methods put the way from the gaseous precursor to the film too far uphill, by a mean 1.6 to 1.9 eV a molecule (47% to 57% of the mean size). Their spread doesn't show this error, and how it's shared among the steps is unknown.", "A random 162 steps were searched again on PET-MAD alone, about three times as hard and from another seed. In rev-vdW-DF2 its top was over 0.1 eV lower (about 14% of a typical barrier) in 24, and that much higher in 11. Only 10 of the lower ones were converged saddles that lead to the products, and those were at most 0.5 eV lower.", "As a test of the program alone, VASP made r²SCAN+rVV10 single points on the same structures for 1099 steps of smaller fragments without spin. Its barriers differed from our DFT code's by a mean 0.004 eV (0.6% of their mean size), and by at most 0.03."], "outcome": "The top is a saddle that was converged on DFT's forces, with a negative curvature along its mode. DFT relaxations from its two sides gave the structures before and after it. Those could stop at 0.05 eV/Å, so either may be a shelf and no true minimum.", "top_above_the_reactants_eV": {"rev-vdW-DF2": 0.11, "r²SCAN+rVV10": 0.1, "optB88-vdW": 0.12, "RPBE": 0.14, "range": "0.04 eV, 34% of their mean size (0.02 eV without RPBE)"}, "reaction_energy_eV": {"rev-vdW-DF2": -0.45, "r²SCAN+rVV10": -0.48, "optB88-vdW": -0.47, "RPBE": -0.57, "range": "0.12 eV, 24% of their mean size (0.03 eV without RPBE)", "signs": "agree"}, "rates": {"about": "By transition-state theory, at kT/h over the highest in free energy of the top and the two sides, with no tunnelling, diffusion or count of equivalent paths. Where two fragments meet, a constant is per site, and is to be multiplied by both coverages. The adsorbate's atoms vibrate harmonically on a rigid slab, with imaginary modes and those under 50 cm⁻¹ raised to that, which understates the entropy of what is loosely bound.", "°C": [200, 300, 400], "forward": {"rev-vdW-DF2_zero_point_change_to_the_top_eV": -0.02, "rev-vdW-DF2_prefactor_over_the_top_at_300_°C_per_s": "5.6e+12", "log10_rate_constant_per_s": {"rev-vdW-DF2": [11.7, 11.9, 12.0], "r²SCAN+rVV10": [11.8, 12.0, 12.1], "optB88-vdW": [11.6, 11.8, 12.0], "RPBE": [11.4, 11.7, 11.9], "range": [0.4, 0.3, 0.2], "range_without_RPBE": [0.2, 0.2, 0.1]}}, "backward": {"rev-vdW-DF2_zero_point_change_to_the_top_eV": -0.02, "rev-vdW-DF2_prefactor_over_the_top_at_300_°C_per_s": "2.0e+12", "log10_rate_constant_per_s": {"rev-vdW-DF2": [6.5, 7.5, 8.3], "r²SCAN+rVV10": [6.4, 7.4, 8.2], "optB88-vdW": [6.2, 7.3, 8.1], "RPBE": [5.0, 6.3, 7.2], "range": [1.5, 1.2, 1.1], "range_without_RPBE": [0.3, 0.2, 0.2]}}}, "in_rev-vdW-DF2": {"apart": {"RuCl(CO)2*": "Ru to 3 Ru; C to 1 Ru (×2); Cl to 1 Ru", "RuCl(CO)*": "Ru to 3 Ru; C to 1 Ru; Cl to 1 Ru", "CO*": "C to 1 Ru"}, "along_the_path": {"before": {"eV_against_the_top_on_the_structures_mesh": -0.12, "parting_Ru1–C4_Å": 2.02, "bonded": "Ru to 3 Ru; C to 1 Ru (×2); Cl to 1 Ru"}, "top": {"eV_against_the_top_on_the_structures_mesh": 0.0, "parting_Ru1–C4_Å": 2.48, "bonded": "Ru to 3 Ru; C to 1 Ru (×2); Cl to 1 Ru"}, "after": {"eV_against_the_top_on_the_structures_mesh": -0.24, "parting_Ru1–C4_Å": 3.2, "bonded": "Ru to 3 Ru; C to 1 Ru; C to 3 Ru; Cl to 1 Ru"}}, "at_the_top": {"bonds_to_the_slab_Å": {"Ru1–Ru(s)": [2.35, 2.57, 2.72], "C2–Ru(s)": [2.06], "C4–Ru(s)": [1.91], "Cl6–Ru(s)": [2.48]}, "own_bonds_Å": {"Ru1–C2": 2.0, "C2–O3": 1.19, "Ru1–C4": 2.48, "C4–O5": 1.17, "Ru1–Cl6": 2.41}, "bader_charge_e": -0.76, "bader_charges_e": {"Ru1": 0.41, "C2": 0.69, "O3": -1.08, "C4": 0.78, "O5": -1.09, "Cl6": -0.47}, "work_function_eV": {"clean": 5.3, "with_it": 5.56}, "d_band_centre_of_the_bonded_atoms_when_clean_eV": -1.46, "largest_move_of_a_slab_atom_Å": 0.16, "wavenumbers_cm-1": "144i 47 54 84 94 118 163 167 195 226 255 369 379 412 415 430 1768 1870", "structure_Å": "Ru1 0.00 0.00 1.98; C2 0.04 1.99 2.17; O3 -0.01 2.74 3.09; C4 2.44 -0.45 1.89; O5 2.90 -0.47 2.97; Cl6 -0.08 -2.35 2.48; Ru(s) 1.73 -0.41 0.12; Ru(s) 0.26 1.97 0.12; Ru(s) -1.19 -0.43 -0.01; Ru(s) 0.25 -2.77 0.06"}}, "run_times": ["a search for a fragment's poses with the learned potential PET-MAD (70 atoms): 530 s on 16 vCPUs (AMD EPYC).", "a search for a step's saddles with the learned potential PET-MAD (70 atoms): 815 s on 16 vCPUs (AMD EPYC).", "rev-vdW-DF2 search for a saddle and its ends in our DFT code, with the learned potential PET-MAD choosing the steps (70 atoms): 871 s on 16 vCPUs (AMD EPYC).", "rev-vdW-DF2 relaxation of a slab in our DFT code (64 atoms): 29 s on 16 vCPUs (AMD EPYC).", "rev-vdW-DF2 single point on a slab in our DFT code, with a search for lower electronic states, 3 runs (64 to 70 atoms): 18 to 325 s each on 16 vCPUs (AMD EPYC).", "r²SCAN+rVV10 single point on a slab in our DFT code, with a search for lower electronic states, 2 runs (64 to 70 atoms): 115 to 218 s each on 16 vCPUs (AMD EPYC).", "optB88-vdW single point on a slab in our DFT code, with a search for lower electronic states, 2 runs (64 to 70 atoms): 35 to 76 s each on 16 vCPUs (AMD EPYC).", "RPBE single point on a slab in our DFT code, with a search for lower electronic states, 2 runs (64 to 70 atoms): 31 to 53 s each on 16 vCPUs (AMD EPYC).", "searches for saddles and their ends with a learned potential, and not DFT (70 atoms): 31 s on one shared H100.", "rev-vdW-DF2 force constants of an adsorbate by finite differences in our DFT code (70 atoms): 661 s on 16 vCPUs (AMD EPYC)."]}